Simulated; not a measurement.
{"formula": "C9H11ClN2O", "space_group": "P-1", "property": "Bader charges", "method": {"name": "r²SCAN+rVV10, with Bader's analysis of the density", "program": "our DFT code", "known_error": "In our tests on over 100 crystals, our DFT code's and VASP's mean charges of an element differed by 0.01 e in the median, and by about 0.3 e at most, in perchlorates, where our DFT code's match a calculation with all the electrons."}, "notes": ["Sites are numbered by element in the order of the structure's list, and are given only where an element's atoms differ by 0.05 e or more.", "A Bader charge is not an oxidation state: in a salt it's usually smaller, and in an alloy it also counts how the atoms share the space.", "Our own script averages the atoms' charges, and gives any maximum of the density on a bond between two like atoms of a non-metal or metalloid to those atoms.", "The remaining notes are on the crystal's structure and ground state.", "In a crystal of molecules, the gap in r²SCAN+rVV10 was typically 35 to 45% narrower than by G₀W₀ in our tests."], "values": {"mean_charges_e": {"C": 0.19, "H": 0.27, "O": -1.23, "N": -1.35, "Cl": -0.77}, "charges_of_unlike_sites_e": {"C1": -0.03, "C2": -0.04, "C3": -0.04, "C4": -0.02, "C5": 0.0, "C6": -0.04, "C7": 1.06, "C8": 0.41, "C9": 0.43, "H1": 0.06, "H2": 0.08, "H3": 0.08, "H4": 0.6, "H5": 0.08, "H6": 0.6, "H7": 0.08, "H8": 0.52, "H9": 0.56, "H10": 0.14, "H11": 0.17}, "mean_basin_volumes_Å3": {"C": 10.6, "H": 4.7, "O": 19.7, "N": 13.7, "Cl": 35.0}}, "structure": {"cell": {"a": 6.96, "b": 8.782, "c": 8.856, "alpha": 108.49, "beta": 102.97, "gamma": 106.05}, "sites": [["C", "2i", -0.0126, 0.1791, 0.199], ["C", "2i", -0.0031, 0.2206, 0.061], ["C", "2i", 0.0901, 0.3062, 0.3626], ["C", "2i", 0.1076, 0.3902, 0.087], ["C", "2i", 0.2001, 0.4774, 0.389], ["C", "2i", 0.2067, 0.5192, 0.2497], ["C", "2i", 0.3116, 0.6105, 0.5593], ["C", "2i", 0.4765, 0.7448, 0.8379], ["C", "2i", 0.4849, 0.8675, 0.7738], ["H", "2i", 0.079, 0.8789, 0.067], ["H", "2i", 0.0991, 0.9525, 0.8193], ["H", "2i", 0.0849, 0.2723, 0.4696], ["H", "2i", 0.0755, 0.8754, 0.351], ["H", "2i", 0.1208, 0.4209, -0.0201], ["H", "2i", 0.2484, 0.0394, 0.4981], ["H", "2i", 0.2963, 0.65, 0.2682], ["H", "2i", 0.341, 0.4685, 0.7112], ["H", "2i", 0.3413, 0.8397, 0.5204], ["H", "2i", 0.4482, -0.0067, 0.1661], ["H", "2i", 0.4599, 0.2454, 0.0349], ["O", "2i", 0.2302, 0.9348, 0.4034], ["N", "2i", 0.368, 0.587, 0.703], ["N", "2i", 0.3836, 0.7818, 0.6021], ["Cl", "2i", 0.2779, 0.2289, 0.7374]], "relaxed_in": "r²SCAN+rVV10", "starting_structure": "a measured one from the Crystallography Open Database"}, "ground_state": {"method": "r²SCAN+rVV10", "program": "our DFT code", "energy_above_hull_meV_per_atom": 156, "magnetic_order": "none"}, "notes_on_the_results": {"notes": ["The remaining notes are on the crystal's structure and ground state.", "Its volume ends 7% smaller than in the measured structure from which it began. The calculation leaves out thermal and zero-point expansion."]}, "run_times": {"this_property": ["Our DFT code, r²SCAN+rVV10 single point with Bader charges (48 atoms, 96 k-points): 34 s on 16 vCPUs (AMD EPYC)."]}}